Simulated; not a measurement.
{"material": "amorphous SiO₂/largely crystalline HfO₂ with an oxide layer of 75% W and 25% Nb", "family": "dipole layers between amorphous silica and largely crystalline hafnia", "design": {"dopant": "W", "codopant": "Nb", "share": 25}, "added_cations_1e14_per_cm2": {"Nb": 1.81, "W": 5.44}, "method": "Learned potentials made this structure. NEP89 quenched the two films, and PET-MAD relaxed them, and then, with every mass set to 25 u, melted the middle of the stack at 5000 K, held it at 3200 K for 4.5 ps, cooled it to 1400 K in 9 ps and then to 100 K, and relaxed it. r²SCAN at 500 eV (PAW, Γ point, dipole correction) then relaxed it for up to 12 steps, towards 0.12 eV/Å. Atoms tagged 0 stayed where the potentials put them, and those tagged 2 moved as one body. The undoped stacks' and crystalline oxides' values were calculated beforehand in the DFT code, with the same PAW files. A threshold shift is the vacuum step of a blank, which is the same stack with a layer of HfO₂, less this stack's.", "check_against_measurements": "This method missed its check: for six elements, differences between mean shifts were 0.32 V off, where 0.25 was allowed and predicting no change gives 0.44. That supports a large change's direction, and not its size. The other quantities are unchecked. No measured shift was compared for Nb. No measured shift was compared for W.", "limits": "There is no silicon channel, gate metal or fixed charge, and the layer was put at the interface by hand. The potentials have no explicit long-range electrostatics. PET-MAD's energies favour large dipoles more than r²SCAN's do, so it probably exaggerates differences between layers. The slab's free faces can set its gap. The melt's height is fixed by an assumed volume for each oxide, which the added thickness mostly repeats.", "note": "This is one small glass. Its step scatters from glass to glass by 0.6 to 1.2 V, depending on the layer, so only the mean of many is a prediction. A state's shares are as the DFT code divides it among the atoms, and another division would give other shares.", "zero_of_the_shifts": "The blank only adds HfO₂ to HfO₂, which should shift nothing, yet its vacuum step lies 0.26 ± 0.05 V from that of the stack with no layer, for an unknown cause. So the zero of these shifts is unsure by about that much, and those from the blank were mostly more negative than the measured ones. This layer's mean shift is negative from the blank and positive from the stack with no layer, so the calculation doesn't show which way it moves a threshold.", "threshold_shift_of_all_cells_V": {"mean": -0.154, "standard_error": 0.077, "cells": 127, "mean_from_the_stack_with_no_layer": 0.11}, "r2SCAN": {"vacuum_step_hafnia_less_silica_eV": -0.784, "slab_gap_eV": 2.387, "highest_filled_state_shares": {"Si": 0.0, "O": 0.94, "Hf": 0.06, "W": 0.0, "Nb": 0.0}, "lowest_empty_state_shares": {"Si": 0.0, "O": 0.39, "Hf": 0.03, "W": 0.56, "Nb": 0.02}, "threshold_shift_V": -0.376, "largest_force_left_eV_per_angstrom": 0.071, "dopants": {"Nb": {"effective_coordination_number": 4.81, "oxygen_bond_angstrom": 1.927, "share_of_its_oxygens_on_Si": 0.36, "share_of_its_oxygens_on_Hf": 0.36}, "W": {"effective_coordination_number": 4.56, "oxygen_bond_angstrom": 1.84, "share_of_its_oxygens_on_Si": 0.0, "share_of_its_oxygens_on_Hf": 0.56}}, "Si_O_Si_bridges": 46, "oxygens_on_one_Si": 4, "O_O_bonds": 0}, "structure_from_the_learned_potentials": {"cell_angstrom": [10.5, 10.5, 31.0], "elements": "Si Si O O Si O Si O Si Si O O O O O O Si O O Si O O Si O O O O O Si O O O O Si O O Si Si O O Si O Si Si O O Si Si O O O O O O Si O O O O O O O Si O O Si O Si Si O O Si O O O O O O Hf O Hf O O O Hf O O O O O O O Hf O O Hf O O O Hf O Hf Hf Hf Hf O Hf O Hf Hf O Hf O O O O O Hf O O Hf Hf O O Hf Hf O O O O O O O O O Hf Hf O O O Hf O Hf Hf W O O O O O Nb O O O O O O W O O O O Nb W O W O O O W O W O O O", "tags": "0101000011100001110111100100111111100110000111000101011000111001111011102221111221112111112212221111212212212112212121122121211112111222112111121111111111111111111111111111111", "positions_angstrom": [[4.026, 0.804, 6.265], [8.023, 3.631, 11.995], [7.85, 9.579, 5.419], [7.716, 6.602, 10.084], [6.425, 9.243, 6.176], [7.815, 1.216, 8.632], [9.622, 6.257, 6.094], [5.628, 2.714, 8.912], [4.754, 7.638, 11.24], [2.811, 2.629, 10.835], [1.084, 5.532, 11.811], [0.784, 2.546, 5.574], [5.471, 4.987, 5.625], [0.204, 5.222, 5.393], [9.85, 6.064, 7.712], [5.346, 7.702, 9.687], [6.887, 2.051, 9.702], [1.911, 9.824, 9.554], [6.724, 6.075, 7.686], [6.36, 6.482, 9.211], [10.405, 4.339, 9.825], [1.452, 2.992, 11.673], [0.343, 4.158, 11.384], [9.876, 7.841, 5.747], [8.093, 5.905, 5.584], [4.315, 9.003, 12.051], [2.8, 4.302, 5.513], [1.184, 4.244, 7.586], [7.512, 6.664, 11.706], [6.32, 1.091, 10.891], [1.484, 6.328, 9.35], [2.291, 1.878, 9.518], [7.283, 2.476, 12.891], [4.74, 4.041, 9.181], [5.657, 5.166, 9.82], [3.598, 0.368, 7.798], [8.024, 10.09, 8.542], [1.898, 6.62, 10.916], [6.002, 7.087, 12.118], [4.524, 2.376, 6.109], [1.084, 0.961, 5.877], [5.212, 10.276, 5.792], [9.383, 9.387, 5.988], [8.685, 9.343, 11.404], [9.62, 3.603, 12.247], [3.563, 3.913, 10.273], [1.238, 4.073, 5.974], [2.177, 0.593, 8.587], [4.113, 4.438, 7.766], [5.819, 0.196, 13.401], [6.049, 7.687, 5.778], [3.492, 6.622, 11.162], [2.629, 0.649, 5.396], [7.894, 9.407, 9.993], [6.858, 0.955, 12.432], [6.734, 9.429, 7.778], [9.28, 9.691, 7.594], [1.032, 0.646, 7.465], [7.733, 3.228, 10.438], [3.626, 1.929, 12.022], [1.432, 8.062, 11.44], [10.432, 10.447, 5.295], [4.257, 4.004, 6.208], [8.176, 0.002, 12.41], [7.68, 5.181, 12.323], [1.216, 9.578, 10.991], [10.138, 9.765, 10.9], [0.467, 5.274, 8.606], [4.59, 9.645, 13.555], [8.533, 7.878, 12.118], [1.691, 0.169, 12.067], [6.55, 6.152, 6.091], [5.515, 9.833, 24.893], [7.981, 8.414, 23.55], [2.965, 9.956, 25.006], [7.331, 6.616, 17.636], [1.198, 6.489, 21.232], [0.257, 1.192, 23.0], [0.332, 4.61, 20.842], [10.488, 9.984, 25.049], [9.817, 1.41, 24.696], [0.6, 1.44, 17.163], [0.21, 8.282, 22.942], [4.148, 6.146, 20.28], [9.584, 4.747, 24.563], [1.47, 3.037, 21.407], [2.662, 5.539, 16.836], [9.631, 10.302, 20.649], [0.994, 9.488, 18.785], [0.234, 4.845, 22.914], [3.076, 6.614, 24.934], [8.005, 4.562, 23.379], [5.325, 1.447, 20.925], [0.58, 3.073, 24.842], [8.45, 6.44, 25.024], [6.736, 10.018, 23.323], [2.888, 8.249, 19.921], [6.736, 2.951, 21.009], [5.432, 4.936, 22.942], [7.664, 6.618, 19.554], [5.545, 1.358, 23.087], [4.872, 8.091, 20.74], [4.22, 8.296, 24.444], [1.91, 3.069, 23.317], [8.036, 9.755, 19.653], [2.733, 8.323, 23.03], [1.621, 10.02, 23.4], [9.053, 5.152, 20.058], [4.272, 1.11, 24.697], [0.265, 1.432, 20.883], [8.94, 7.893, 20.534], [9.642, 8.089, 24.601], [0.39, 6.499, 24.905], [6.414, 8.388, 19.569], [2.81, 4.861, 23.089], [3.166, 2.741, 17.5], [5.798, 1.8, 25.705], [5.364, 4.586, 20.923], [8.283, 1.044, 16.371], [8.667, 3.019, 25.405], [6.946, 6.388, 23.506], [8.266, 3.246, 19.698], [8.056, 0.93, 23.975], [10.395, 2.845, 19.268], [4.339, 4.997, 24.598], [2.654, 6.443, 18.832], [7.949, 1.241, 18.868], [8.936, 8.884, 18.114], [0.725, 7.084, 18.82], [3.496, 3.074, 24.767], [9.559, 2.905, 15.299], [1.888, 4.505, 19.274], [5.347, 8.397, 22.706], [5.568, 6.826, 24.88], [2.75, 1.205, 23.175], [1.703, 6.524, 23.336], [6.464, 5.056, 16.904], [6.584, 6.449, 21.347], [6.028, 4.352, 25.384], [4.19, 10.182, 20.562], [0.051, 8.151, 17.157], [9.342, 2.84, 21.369], [0.383, 8.359, 20.574], [6.857, 2.867, 24.465], [6.561, 1.374, 17.394], [6.522, 4.695, 19.155], [3.428, 10.198, 17.803], [6.812, 10.412, 21.326], [4.16, 3.043, 21.011], [5.842, 0.058, 16.594], [2.271, 1.396, 13.384], [0.6, 1.2, 14.268], [7.807, 5.03, 15.304], [0.387, 5.017, 14.614], [1.499, 10.07, 21.314], [5.053, 5.856, 15.866], [1.961, 1.413, 19.458], [10.02, 1.036, 15.828], [10.194, 9.739, 15.797], [2.876, 6.044, 14.357], [8.615, 4.013, 17.582], [3.382, 0.146, 14.118], [3.728, 7.301, 15.95], [2.67, 10.138, 19.309], [2.555, 3.157, 14.501], [9.37, 4.601, 16.044], [5.481, 1.456, 18.887], [4.615, 8.496, 14.687], [0.83, 3.938, 16.817], [1.613, 2.973, 18.183], [6.16, 2.955, 16.651], [2.033, 4.75, 15.219], [4.115, 7.419, 17.763], [1.961, 7.975, 16.244], [9.905, 6.331, 16.528]]}, "structure_after_r2SCAN": {"cell_angstrom": [10.5, 10.5, 31.0], "elements": "Si Si O O Si O Si O Si Si O O O O O O Si O O Si O O Si O O O O O Si O O O O Si O O Si Si O O Si O Si Si O O Si Si O O O O O O Si O O O O O O O Si O O Si O Si Si O O Si O O O O O O Hf O Hf O O O Hf O O O O O O O Hf O O Hf O O O Hf O Hf Hf Hf Hf O Hf O Hf Hf O Hf O O O O O Hf O O Hf Hf O O Hf Hf O O O O O O O O O Hf Hf O O O Hf O Hf Hf W O O O O O Nb O O O O O O W O O O O Nb W O W O O O W O W O O O", "tags": "0101000011100001110111100100111111100110000111000101011000111001111011102221111221112111112212221111212212212112212121122121211112111222112111121111111111111111111111111111111", "positions_angstrom": [[4.026, 0.804, 6.265], [8.057, 3.638, 11.978], [7.85, 9.579, 5.419], [7.754, 6.596, 10.06], [6.425, 9.243, 6.176], [7.815, 1.216, 8.632], [9.622, 6.257, 6.094], [5.628, 2.714, 8.912], [4.801, 7.63, 11.219], [2.834, 2.63, 10.813], [1.147, 5.499, 11.787], [0.784, 2.546, 5.574], [5.471, 4.987, 5.625], [0.204, 5.222, 5.393], [9.85, 6.064, 7.712], [5.385, 7.707, 9.669], [6.897, 2.059, 9.696], [1.892, 9.784, 9.488], [6.724, 6.075, 7.686], [6.386, 6.476, 9.209], [10.411, 4.34, 9.825], [1.482, 2.964, 11.655], [0.38, 4.136, 11.374], [9.876, 7.841, 5.747], [8.093, 5.905, 5.584], [4.394, 8.988, 12.04], [2.8, 4.302, 5.513], [1.184, 4.244, 7.586], [7.569, 6.672, 11.682], [6.351, 1.091, 10.885], [1.513, 6.308, 9.324], [2.298, 1.874, 9.51], [7.307, 2.494, 12.878], [4.75, 4.049, 9.176], [5.675, 5.165, 9.819], [3.598, 0.368, 7.798], [8.024, 10.09, 8.542], [1.936, 6.595, 10.886], [6.053, 7.07, 12.084], [4.524, 2.376, 6.109], [1.084, 0.961, 5.877], [5.212, 10.276, 5.792], [9.383, 9.387, 5.988], [8.746, 9.367, 11.414], [9.651, 3.59, 12.233], [3.562, 3.927, 10.255], [1.238, 4.073, 5.974], [2.177, 0.593, 8.587], [4.113, 4.438, 7.766], [5.876, 0.201, 13.387], [6.049, 7.687, 5.778], [3.529, 6.631, 11.128], [2.629, 0.649, 5.396], [7.972, 9.411, 9.994], [6.899, 0.972, 12.419], [6.734, 9.429, 7.778], [9.28, 9.691, 7.594], [1.032, 0.646, 7.465], [7.752, 3.234, 10.424], [3.709, 1.927, 11.961], [1.427, 8.024, 11.391], [10.432, 10.447, 5.295], [4.257, 4.004, 6.208], [8.213, 0.02, 12.41], [7.739, 5.192, 12.295], [1.273, 9.549, 10.959], [10.208, 9.841, 10.996], [0.467, 5.274, 8.606], [4.715, 9.581, 13.549], [8.583, 7.889, 12.099], [1.946, 0.083, 11.971], [6.55, 6.152, 6.091], [5.827, 9.595, 24.716], [8.293, 8.175, 23.373], [3.278, 9.718, 24.829], [7.604, 6.429, 17.481], [1.533, 6.243, 21.028], [0.565, 0.963, 22.823], [0.628, 4.373, 20.674], [10.801, 9.746, 24.872], [10.129, 1.172, 24.519], [0.897, 1.25, 16.934], [0.52, 8.031, 22.755], [4.458, 5.936, 20.126], [9.896, 4.509, 24.386], [1.767, 2.806, 21.233], [2.908, 5.382, 16.717], [9.95, 10.065, 20.45], [1.31, 9.286, 18.59], [0.546, 4.626, 22.735], [3.389, 6.376, 24.756], [8.317, 4.324, 23.202], [5.644, 1.227, 20.755], [0.893, 2.835, 24.665], [8.762, 6.201, 24.847], [7.049, 9.78, 23.146], [3.165, 8.051, 19.785], [7.035, 2.735, 20.833], [5.753, 4.688, 22.77], [7.974, 6.384, 19.398], [5.857, 1.119, 22.91], [5.173, 7.89, 20.556], [4.532, 8.058, 24.267], [2.222, 2.831, 23.14], [8.34, 9.558, 19.462], [3.045, 8.085, 22.853], [1.934, 9.781, 23.222], [9.358, 4.914, 19.88], [4.584, 0.872, 24.52], [0.582, 1.193, 20.711], [9.263, 7.675, 20.31], [9.954, 7.85, 24.424], [0.702, 6.261, 24.728], [6.728, 8.167, 19.408], [3.123, 4.623, 22.912], [3.43, 2.533, 17.304], [6.11, 1.562, 25.527], [5.661, 4.364, 20.756], [8.532, 0.845, 16.181], [8.98, 2.781, 25.228], [7.258, 6.15, 23.329], [8.564, 3.009, 19.519], [8.368, 0.691, 23.798], [10.692, 2.589, 19.088], [4.652, 4.759, 24.421], [2.92, 6.242, 18.731], [8.231, 1.039, 18.678], [9.226, 8.744, 17.895], [1.015, 6.906, 18.653], [3.808, 2.836, 24.59], [9.824, 2.748, 15.181], [2.177, 4.277, 19.104], [5.653, 8.173, 22.52], [5.881, 6.588, 24.703], [3.062, 0.967, 22.998], [2.016, 6.285, 23.158], [6.743, 4.878, 16.751], [6.909, 6.212, 21.183], [6.34, 4.114, 25.207], [4.502, 9.966, 20.366], [0.335, 7.99, 16.981], [9.642, 2.602, 21.182], [0.701, 8.137, 20.409], [7.17, 2.628, 24.288], [6.824, 1.186, 17.192], [6.803, 4.483, 18.974], [3.737, 9.975, 17.622], [7.126, 10.196, 21.148], [4.471, 2.815, 20.856], [6.068, -0.086, 16.357], [2.457, 1.289, 13.332], [0.702, 1.067, 14.016], [8.09, 4.872, 15.15], [0.65, 4.892, 14.49], [1.813, 9.859, 21.14], [5.296, 5.665, 15.746], [2.28, 1.204, 19.277], [10.264, 0.851, 15.633], [10.498, 9.564, 15.608], [3.169, 5.877, 14.193], [8.888, 3.838, 17.435], [3.484, 0.017, 14.154], [4.009, 7.141, 15.847], [2.97, 9.934, 19.124], [2.775, 3.008, 14.43], [9.649, 4.444, 15.902], [5.774, 1.245, 18.703], [4.862, 8.394, 14.624], [1.091, 3.777, 16.678], [1.881, 2.767, 17.992], [6.429, 2.774, 16.47], [2.303, 4.641, 15.098], [4.377, 7.239, 17.662], [2.237, 7.787, 16.054], [10.178, 6.157, 16.437]]}, "run_times": ["melt and quench of 2 cells with the learned potential PET-MAD, 64 runs (175 atoms): 2,221 to 6,387 s each on 4 vCPUs (AMD EPYC, Intel Xeon).", "r²SCAN relaxation, 128 runs (175 atoms): 112 to 1,471 s each on 16 vCPUs (AMD EPYC, Intel Xeon).", "HSE06 single point, 4 runs (175 atoms): 628 to 1,194 s each on 16 vCPUs (AMD EPYC, Intel Xeon)."]}